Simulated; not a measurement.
{"series": "Guests making the same hops into vacancies of amorphous W₂C, in which only the guest changes", "guest": "Ag", "host": "amorphous W₂C", "what": "One Ag atom on a site of W, hopping into a vacancy of that site's element beside it. A real glass needn't diffuse by vacancies, which can close up, above all when it's warm.", "method": "Plane-wave PAW DFT in our DFT code, in neutral cells at the host's own lattice, with a Gaussian smearing of 0.1 eV and no vibrational terms. r²SCAN relaxed the atoms to about 0.025 eV/Å, and ran climbing-image elastic bands to 0.06, at the one k-point (¼, ¼, ¼) and without the program's default test that a top has only one unstable direction. Its energies are single points with a search for lower electronic states, on a shifted 2×2×2 mesh, with a smooth cutoff centred on 510 eV, and are extrapolated to no smearing. PBEsol and RPBE have the same structures, scaled to the host's volume in that functional, with no relaxation or search of their own, so a very low barrier can come out negative. They start from r²SCAN's state, or for a foreign guest from V to Ni afresh, with a moment on it.", "search": "The learned potential PET-MAD-S 1.6 tried 24 random vacancies, each with up to three of its nearest like atoms. 24 stayed open at both ends of a hop with a barrier, and each took its easiest such hop. r²SCAN ran 12 of them for the host's own atom, and these are among those that it confirmed. So they aren't a fair sample of all its sites, and probably favour that atom over a guest. A guest starts from that atom's band. The potential also relaxed three bowed paths for it, and r²SCAN ran the lowest that went another way, if that was about as low. Other neighbours' hops, and the vacancy's way back round the guest, weren't tried.", "definitions": "The substitution energy is that of exchanging a host atom for the guest, with both elements as reservoirs. It and the binding count from any lower state to which the host relaxed once its atom was put back (host_settled_by_eV). A vacancy's formation energy is against its own element too. The binding is positive where the guest makes the vacancy cheaper to form. The barrier is the path's top over its start. The activation over the host's own atom is the guest's barrier, less that atom's on the same hop and less the binding. An element's reference is its crystal, relaxed in each functional: face-centred cubic Ag; body-centred cubic W. A rate is (kT/h) exp(−barrier/kT), with that prefactor assumed, for a guest that is already at the start. It ignores the hop back, and so is no rate of diffusion. Neighbours lie within 0.45 Å of the sum of the two covalent radii. Charges and volumes are Bader's, and are null where the program warned of unstable basins at or beside the guest, and for Be, whose charges proved erratic. Moments are Hirshfeld's, and in a host that is otherwise no magnet a small one on the cell alone may be an artefact. atoms_near lists those within 3.6 Å of the guest, by their x, y and z from it in Å. band is at the one k-point, and gives each image's distance of the guest from its start in Å, and its energy in eV. Of the other bands, an unfinished one was usually stopped as too high, so its top is no saddle, and one to no well ends under 0.05 eV below its top. band's_warnings are the program's own codes. estimated_change_at_a_relaxed_volume_eV comes from the pressures and the bulk modulus, and isn't included in any value.", "lab_check": "This sort of host hasn't been checked. In metallic glasses, changes between guests in the main method's mean activation over the host's own atom missed those in measured activation energies of diffusion by 105% of their size.", "known_errors": "Sites differ, and one guest's barriers in one host scatter by a median 60% of their mean. A missed path leaves a barrier too high. Twice as many bowed paths from another seed moved 48 barriers by a mean of 0.000 eV (0.0% of their mean size). Going from the one k-point to the mesh moved 1309 barriers of voids and vacancies by a mean of 0.05 eV (5% of their mean size), and a 3×3×3 mesh then moved 16 voids' barriers by a mean of 0.02 eV (1% of their mean size). VASP's r²SCAN, on the same structures, differed from 23 barriers by a mean of 0.005 eV (0.5% of their mean size). The test of a top's order left 13 voids' barriers unchanged, 12 of them in metallic glasses. Three more, in trial cells of nitrides, gave no comparison, as the repeat found a lower start. No larger cell was tried.", "the_host": {"cells": "3 periodic cells with no surface, chosen from four or five for a low energy and no strong Bragg peak, though so small a cell can be partly ordered or demixed. Learned potentials quenched them from the melt (NEP89, under 1 GPa, at about 200 and 800 K/ps). The learned PET-MAD-S 1.6 annealed each briefly and kept whichever of 510 or more local disturbances, swaps of unlike atoms among them, lowered it, and r²SCAN relaxed it to about zero stress. Such a glass can still settle further, and a deposited film can be more porous, less pure or crystalline.", "atoms_in_a_cell": {"C": 36, "W": 72}, "in_r²SCAN_without_spin": {"density_g_cm3": 16.52, "one_cell's_rough_bulk_modulus_GPa": 310, "states_at_the_Fermi_level_per_eV_and_atom": 0.44, "mean_Bader_charges_e": {"C": -1.6, "W": 0.8}}}, "over_the_hops": {"on_W_sites": {"substitution_energy_eV": {"count": 4, "mean": {"r²SCAN": 1.69, "PBEsol": 1.8, "RPBE": 1.74}, "r²SCAN's_range": [1.4, 2.17], "r²SCAN's_standard_error": 0.17, "methods'_agreement_beyond_0.05_eV": {"on_each_member's_sign": {"agree": 4, "disagree": 0}, "on_each_pair's_order": {"agree": 5, "disagree": 1}}}, "binding_to_the_vacancy_eV": {"count": 1, "mean": {"r²SCAN": -0.71, "PBEsol": -0.68, "RPBE": -0.62}, "methods'_agreement_beyond_0.05_eV": {"on_each_member's_sign": {"agree": 1, "disagree": 0}}}, "barrier_eV": {"count": 1, "mean": {"r²SCAN": 0.77, "PBEsol": 0.66, "RPBE": 0.69}, "methods'_agreement_beyond_0.05_eV": {"on_each_member's_sign": {"agree": 1, "disagree": 0}}}, "activation_over_the_host's_own_atom_eV": {"count": 1, "mean": {"r²SCAN": 0.46, "PBEsol": 0.39, "RPBE": 0.34}, "methods'_agreement_beyond_0.05_eV": {"on_each_member's_sign": {"agree": 1, "disagree": 0}}}}}, "hops": [{"hop": 1, "cell": 2, "between_sites_of": "W", "no_barrier": "From both sites the guest relaxed to within 1 Å of one place, so it makes no hop between them.", "left_the_site": "With no vacancy beside it, the guest slid 1.1 Å off the site.", "no_binding": "The guest's places with and without the vacancy are 1.5 Å apart, so the difference between two sites might count as binding.", "doubts": ["At the start, the guest lies over 1 Å from its place in the hop of the host's own atom."], "substitution_energy_eV": {"r²SCAN": 1.5, "PBEsol": 1.79, "RPBE": 1.52}, "barrier_of_the_host's_own_atom_eV": {"r²SCAN": 1.32, "PBEsol": 1.24, "RPBE": 1.26}, "vacancy's_formation_energy_with_no_guest_eV": {"r²SCAN": 1.78, "PBEsol": 2.27, "RPBE": 1.76}, "in_r²SCAN": {"with_no_vacancy": {"distance_from_the_site_Å": 1.1, "neighbours": {"C": {"count": 2, "shortest_Å": 2.36, "mean_Å": 2.49}, "W": {"count": 10, "shortest_Å": 2.75, "mean_Å": 3.05}}, "charge_e": 0.06, "volume_Å³": 16.2, "moment_μB": 0.0}, "at_the_start": {"neighbours": {"C": {"count": 3, "shortest_Å": 2.26, "mean_Å": 2.37}, "W": {"count": 8, "shortest_Å": 2.83, "mean_Å": 3.09}}, "charge_e": 0.24, "volume_Å³": 17.0, "moment_μB": 0.0, "atoms_near": "C -0.34 1.57 -1.59; C -0.26 -2.22 -0.64; C 0.52 1.07 2.22; W -0.56 -2.40 1.39; W 1.42 -0.97 2.38; W -2.26 -1.71 -0.82; W 1.64 2.12 -1.30; W 2.46 1.35 1.21; W -2.18 0.67 -2.05; C -1.59 2.66 1.09; W 0.46 3.19 1.08; C 3.21 -0.56 1.20; W 1.59 -3.06 -0.52; W -1.00 -0.40 3.41"}}}, {"hop": 2, "cell": 2, "between_sites_of": "W", "barrier_eV": {"r²SCAN": 0.77, "PBEsol": 0.66, "RPBE": 0.69}, "end_over_start_eV": {"r²SCAN": -0.52, "PBEsol": -0.51, "RPBE": -0.45}, "substitution_energy_eV": {"r²SCAN": 1.7, "PBEsol": 1.72, "RPBE": 1.71}, "binding_to_the_vacancy_eV": {"r²SCAN": -0.71, "PBEsol": -0.68, "RPBE": -0.62}, "activation_over_the_host's_own_atom_eV": {"r²SCAN": 0.46, "PBEsol": 0.39, "RPBE": 0.34}, "barrier_of_the_host's_own_atom_eV": {"r²SCAN": 1.02, "PBEsol": 0.95, "RPBE": 0.97}, "vacancy's_formation_energy_with_no_guest_eV": {"r²SCAN": -0.14, "PBEsol": 0.26, "RPBE": -0.09}, "log10_of_the_hop's_rate_per_s": {"100 °C": {"r²SCAN": 2.5, "PBEsol": 4.0, "RPBE": 3.5, "spread": 1.5}, "400 °C": {"r²SCAN": 7.4, "PBEsol": 8.2, "RPBE": 8.0, "spread": 0.8}}, "in_r²SCAN": {"with_no_vacancy": {"distance_from_the_site_Å": 0.5, "neighbours": {"C": {"count": 2, "shortest_Å": 2.45, "mean_Å": 2.51}, "W": {"count": 10, "shortest_Å": 2.62, "mean_Å": 2.83}}, "charge_e": -0.43, "volume_Å³": 15.0, "moment_μB": 0.0}, "at_the_start": {"neighbours": {"C": {"count": 2, "shortest_Å": 2.36, "mean_Å": 2.46}, "W": {"count": 9, "shortest_Å": 2.66, "mean_Å": 2.86}}, "charge_e": -0.23, "volume_Å³": 15.7, "moment_μB": 0.0, "atoms_near": "C 2.35 0.25 0.10; C -2.17 -1.19 -0.61; W 1.20 -0.80 2.23; C -0.28 -2.22 1.49; W 1.81 0.52 -1.94; C 0.81 -1.32 -2.26; W -0.46 2.48 -1.13; W -1.14 1.74 1.93; W -2.68 0.78 -0.50; W -1.13 -0.56 -2.55; W -2.15 -1.16 1.56; W 1.86 2.31 0.56; W -1.07 -2.97 -0.39; C -0.01 3.17 0.93; C -3.03 0.88 1.65"}, "at_the_top": {"neighbours": {"C": {"count": 3, "shortest_Å": 2.16, "mean_Å": 2.24}, "W": {"count": 7, "shortest_Å": 2.6, "mean_Å": 2.97}}, "charge_e": 0.23, "volume_Å³": 15.1, "moment_μB": 0.0, "atoms_near": "C 0.33 -0.28 -2.11; C 1.83 1.31 0.31; C -0.75 -1.20 1.80; W 0.54 0.49 2.50; W 1.28 1.62 -1.69; C -2.62 -0.22 -0.44; W -1.61 -2.18 -0.03; W -1.60 0.56 -2.34; W -2.58 -0.19 1.71; W 0.79 -2.68 1.85; W 2.23 -1.21 -2.41; W -0.53 -2.17 -2.76; W -3.10 1.78 -0.24"}, "moving_most_across_the_top": "the guest", "at_the_end": {"neighbours": {"C": {"count": 2, "shortest_Å": 2.29, "mean_Å": 2.31}, "W": {"count": 9, "shortest_Å": 2.68, "mean_Å": 2.94}}, "charge_e": -0.17, "volume_Å³": 16.1, "moment_μB": 0.0}, "jump_Å": 2.51, "neighbours_left_behind": 7, "other_atoms_that_moved_over_1_Å": [], "band": [[0.0, 0.0], [0.3, 0.14], [0.7, 0.53], [1.2, 0.77], [1.6, 0.6], [1.9, 0.22], [2.2, -0.24], [2.5, -0.51], [2.5, -0.55]], "moved_with_spin": false, "rise_in_the_cell's_pressure_from_start_to_top_GPa": -0.08, "estimated_change_at_a_relaxed_volume_eV": {"barrier": 0.0}}}, {"hop": 3, "cell": 3, "between_sites_of": "W", "no_barrier": "From both sites the guest relaxed to within 1 Å of one place, so it makes no hop between them.", "no_binding": "The guest's places with and without the vacancy are 1.3 Å apart, so the difference between two sites might count as binding.", "substitution_energy_eV": {"r²SCAN": 1.4, "PBEsol": 1.39, "RPBE": 1.43}, "barrier_of_the_host's_own_atom_eV": {"r²SCAN": 0.36, "PBEsol": 0.34, "RPBE": 0.36}, "vacancy's_formation_energy_with_no_guest_eV": {"r²SCAN": 1.84, "PBEsol": 2.07, "RPBE": 1.82}, "in_r²SCAN": {"with_no_vacancy": {"distance_from_the_site_Å": 0.1, "neighbours": {"C": {"count": 2, "shortest_Å": 2.2, "mean_Å": 2.28}, "W": {"count": 10, "shortest_Å": 2.57, "mean_Å": 2.99}}, "charge_e": -0.14, "volume_Å³": 16.1, "moment_μB": 0.0}, "at_the_start": {"neighbours": {"C": {"count": 1, "shortest_Å": 2.6, "mean_Å": 2.6}, "W": {"count": 10, "shortest_Å": 3.03, "mean_Å": 3.17}}, "charge_e": 0.11, "volume_Å³": 17.9, "moment_μB": 0.0, "atoms_near": "C -1.64 1.87 0.75; C 2.17 0.87 1.48; C 0.08 -0.91 -2.62; W 2.31 -1.21 1.53; W -1.17 0.80 -2.71; W -3.02 0.46 -0.16; W -2.05 -1.95 1.17; W 2.93 0.84 -0.45; W -1.07 -2.42 -1.80; C 1.77 -2.67 0.04; W -1.91 0.80 2.46; C -2.74 -1.56 -0.75; W 1.31 2.61 -1.43; W -1.49 2.81 -1.08; W -0.14 -1.15 3.21"}}}, {"hop": 4, "cell": 3, "between_sites_of": "W", "no_barrier": "From both sites the guest relaxed to within 1 Å of one place, so it makes no hop between them.", "no_binding": "The guest's places with and without the vacancy are 2.2 Å apart, so the difference between two sites would count as binding.", "doubts": ["At the start, the guest lies over 1 Å from its place in the hop of the host's own atom."], "substitution_energy_eV": {"r²SCAN": 2.17, "PBEsol": 2.31, "RPBE": 2.29}, "barrier_of_the_host's_own_atom_eV": {"r²SCAN": 0.66, "PBEsol": 0.6, "RPBE": 0.65}, "vacancy's_formation_energy_with_no_guest_eV": {"r²SCAN": 0.94, "PBEsol": 1.28, "RPBE": 0.91}, "in_r²SCAN": {"with_no_vacancy": {"distance_from_the_site_Å": 0.4, "neighbours": {"C": {"count": 3, "shortest_Å": 2.34, "mean_Å": 2.35}, "W": {"count": 12, "shortest_Å": 2.61, "mean_Å": 3.08}}, "charge_e": 0.04, "volume_Å³": 14.9, "moment_μB": 0.0}, "at_the_start": {"neighbours": {"C": {"count": 2, "shortest_Å": 2.11, "mean_Å": 2.15}, "W": {"count": 8, "shortest_Å": 2.73, "mean_Å": 2.96}}, "charge_e": 0.02, "volume_Å³": 16.5, "moment_μB": 0.0, "atoms_near": "C 0.67 -1.60 1.20; C -1.25 0.24 -1.78; W 1.69 2.07 0.51; C 2.12 1.21 -1.34; W -2.33 -1.36 -0.82; W -1.05 1.99 1.74; W 1.02 -0.17 2.71; W 0.28 1.61 -2.41; W 0.75 -2.92 -0.44; W -0.34 -1.37 -2.73; C 0.93 1.95 2.49; W -1.18 -2.47 1.89; C -1.35 -3.07 -0.16; W -2.46 1.95 -1.65"}}}], "run_times": ["r²SCAN relaxations and elastic bands in our DFT code, for a hop into a vacancy, 5 runs (107 atoms): 27 to 54 s each on one H200.", "searches for lower electronic states, and single points in r²SCAN, PBEsol and RPBE, in our DFT code, 7 runs (107 to 108 atoms): 27 to 97 s each on one H200.", "a search for paths on the learned potential PET-MAD-S 1.6, 4 runs (107 atoms): 55 to 757 s each on 4 vCPUs (AMD EPYC).", "r²SCAN relaxations and elastic bands in our DFT code, for a hop into a vacancy, 3 runs (107 atoms): 93 to 155 s each on 16 vCPUs (AMD EPYC, Intel Xeon).", "searches for lower electronic states, and single points in r²SCAN, PBEsol and RPBE, in our DFT code, 8 runs (107 to 108 atoms): 456 to 1,688 s each on 16 vCPUs (AMD EPYC, Intel Xeon).", "r²SCAN relaxations in our DFT code, of a guest on the host's site, 4 runs (108 atoms): 130 to 275 s each on 8 vCPUs (AMD EPYC).", "r²SCAN relaxation of an element's crystal in our DFT code, 2 runs (1 atoms): 8 to 9 s each on 8 vCPUs (AMD EPYC).", "PBEsol relaxation of an element's crystal in our DFT code, 2 runs (1 atoms): 6 to 7 s each on 8 vCPUs (AMD EPYC).", "RPBE relaxation of an element's crystal in our DFT code, 2 runs (1 atoms): 7 to 8 s each on 8 vCPUs (AMD EPYC)."]}